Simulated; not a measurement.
{"formula": "Ba3Au4As4", "space_group": "C2/m", "property": "Mössbauer parameters", "of": {"nucleus": "197Au"}, "method": {"name": "r²SCAN+rVV10", "program": "dft", "known_error": "Those of linear gold(I) were 11 to 38% too small, and those of square-planar gold(III) up to 1.9 mm/s off, most of all where the measured one is near zero."}, "notes": ["Spin–orbit coupling is left out, which can move the gradients at and beside Au. In our tests it moved some heavy elements' by next to nothing, and Bi's in Bi₂Se₃ by over half.", "The line was fitted to shifts from −1.47 to +2.45 mm/s, so one outside that range may be further off."], "values": {"sites": {"Au1": {"isomer_shift_mm_per_s": null, "quadrupole_splitting_mm_per_s": 3.87, "Vzz_1e21_V_per_m2": 36.4, "asymmetry": 0.15, "Vzz_axis": "along c"}, "Au2": {"isomer_shift_mm_per_s": null, "quadrupole_splitting_mm_per_s": 1.36, "Vzz_1e21_V_per_m2": 11.9, "asymmetry": 0.72, "Vzz_axis": "towards a neighbouring As"}}}, "structure": {"cell": {"a": 26.536, "b": 4.535, "c": 4.696, "beta": 99.86}, "sites": [["Ba", "2a", 0, 0, 0], ["Ba", "4i", 0.3502, 0, 0.8488], ["Au", "4i", 0.0976, 0, 0.5924], ["Au", "4i", 0.2562, 0, 0.3073], ["As", "4i", 0.1955, 0, 0.7437], ["As", "4i", 0.4507, 0, 0.4448]], "relaxed_in": "r²SCAN+rVV10", "starting_structure": "a calculated one from the Alexandria database"}, "ground_state": {"method": "r²SCAN+rVV10", "program": "dft", "energy_above_hull_meV_per_atom": 57, "magnetic_order": "none"}, "notes_on_the_results": {"notes": ["The parameters are for atoms at rest. Velocities are for the γ ray of 77.3 keV. The splitting has the sign of eQVzz, for the ground level's tabulated quadrupole moment Q of +547 mb (Stone, IAEA, INDC(NDS)-0833, 2021). A site's number counts its element's sites in the structure's order.", "At Au1 the isomer shift comes out as +3.44 mm/s.", "At Au2 the isomer shift comes out as +1.08 mm/s.", "By Löwdin's projections in the DFT code, Au1's d orbitals hold 9.64 electrons, and dxy + dx²−y² − (dxz + dyz)/2 − dz² is −0.05, with z along the axis of Vzz; Au2's d orbitals hold 9.67 electrons, and dxy + dx²−y² − (dxz + dyz)/2 − dz² is −0.04, with z along the axis of Vzz. These counts move charge from anions to cations, so they compare only between sites with like neighbours, and to about 0.03 electron. A positive imbalance makes Vzz more positive, but uneven p orbitals, which aren't counted, often outweigh it.", "The isomer shift is against a source in Pt, from the density at the nucleus by a straight line that is fitted to the measured shifts of 12 sites. It misses those by nearly a fifth of their range, so the shift isn't given as a value."]}, "run_times": {"this_property": ["r²SCAN+rVV10 single point with electric field gradients (11 atoms, 675 k-points): 2.3 min on 4 vCPUs (Intel Xeon).", "r²SCAN+rVV10 single point with electric field gradients on a coarser k-mesh as a check (11 atoms, 324 k-points): 42 s on 4 vCPUs (Intel Xeon).", "r²SCAN+rVV10 single point (11 atoms, 324 k-points): 28 s on 16 vCPUs (Intel Xeon).", "Together these used 20 vCPU-minutes."]}}